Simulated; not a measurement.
{"what": "Modifying a surface, as before an etch: added H, on a rearranged form of bare C54-TiSi₂(001)", "coverage": "12 H atoms in the cell, which is 7.7 per nm², or 3/2 for each (1×1) cell of the unreconstructed face", "series": "The coverage changes, through 1, 6, 8, 12, 18, 24 and 36 in the cell.", "method": "Plane-wave PAW DFT in our DFT code, with a smooth cutoff centred on 570 eV, a Γ-centred 3×3 mesh, a dipole correction, and Gaussian smearing of 0.2 eV, extrapolated to zero. Slabs and gases were relaxed in r²SCAN+rVV10. RPBE and rev-vdW-DF2 are single points on the r²SCAN+rVV10 structures and lattice, and of those only rev-vdW-DF2 has dispersion. The cell keeps the untreated lattice, so a modified layer can be strained. Energies have no zero-point, thermal or spin–orbit terms, and none is a barrier. Each slab's energy had a search for lower electronic states, spin-polarised ones included. Each gas is the lowest of a few shapes, in each functional's own lowest spin, which needn't be the measured ground state.", "starting_surface": "Ti₃₂Si₆₄, over 156.7 Å². The slab was cut from the bulk crystal, with 4 atomic layers. The lowest 2 are held at the bulk's places. This four-layer slab takes a slight (2×1) distortion, which is calculated and not a measured one. All that, and any count in its name, describes the surface as it was first made. A further search with nothing added, on learned potentials and then in DFT, found a rearranged form, which is the start here. Its energy against the first, in eV a cell, is -1.05 in r²SCAN+rVV10, -0.67 in RPBE and -0.69 in rev-vdW-DF2. Back bonds broken: 12 Si–Ti and 5 Si–Si. New ones: 1 Ti–Ti, 6 Si–Si and 7 Si–Ti. Atoms other than H, N, O, S and halogens that lie over 1.2 Å from the first places that they best match: 5 Si (up to 3.8 Å; 1 lifted, by up to 1.5) and 2 Ti (up to 3.9 Å). Its top, from which heights count, lies 1.5 Å above the first form's. A real surface needn't have this form.", "search": "Basin hopping with short anneals, on the learned potentials PET-MAD-XS and PET-MAD-S (1.6), which have no spin, tried 10,476 structures, with the added atoms on the surface, in its bonds and beneath it. From the lowest, 400 more were tried on another learned potential. The lowest from a search that began on the surface as it was first made was a start and a candidate too. The lowest structures with other added elements were also tried here, first on a learned potential. The surface's own atoms could move, but none was added or lost. A structure didn't count if a molecule had come off (but for a hydride that hydrogen bonds hold), if two like added atoms had bonded, if one lay among the held atoms, or if it stood over 6 Å above the starting top. DFT calculated 23 of them and relaxed 11, with PET-MAD-S choosing the optimiser's steps. DFT ranked them without spin, apart from the few that had a search for lower states. The lowest in this cell needn't be the real surface's form, nor one that it can reach.", "known_errors": "This surface's values haven't been checked against measurements. On elemental metals, r²SCAN+rVV10 overbound 14 measured adatoms by a mean 12% of their bonds (0.41 eV), and RPBE erred by 5%. Against nine measured enthalpies of reactions among main-group gases, the bare electronic energies were off by a mean 2% (0.16 eV) in r²SCAN+rVV10, 8% in RPBE, 5% in rev-vdW-DF2 and 2% in HSE06. Against four of tungsten's fluorides, which also lack spin–orbit coupling, r²SCAN+rVV10 overbound by a mean 7% (0.9 eV). Removal energies haven't been checked against measurements, and aren't etch rates. They can jump by several eV between coverages, with how well the hole heals. Of about 1,600 whose remaining atoms another calculation also reached, a fifth were over 10% lower with the rest in its lowest known form. RPBE's removal energies can be far below the others'. In one test each on Si, TiN and HfO₂, relaxing the slabs in RPBE at its own volume raised them by 1, 5 and 19% (up to 0.65 eV), which closed under a fifth of that difference. A second search, twice as hard and from another seed, ended over 0.05 eV a cell above or below the first in 3 of 78 plain overlayers, and in 33 of 76 rebuilt layers. Those 33 differed by a median 3% of the mean reaction energy (0.04 eV), and four by over 10%. On the same structures and one k-point, VASP differed from our DFT code by a mean 0.7% in both 173 reaction energies (0.01 eV) and 100 removal energies (0.03 eV). Lower structures can still have been missed. A rebuilt layer's shift of levels depends on the structure that its search ended in, which all the methods share. In 76 such layers a second search moved it by a mean 22% (0.24 eV) in r²SCAN+rVV10, and by up to 2 eV, with a change of sign. It moved 78 plain overlayers' shifts by a mean 4%, and seven of those by 0.05 to 0.5 eV.", "lowest_structure_in_r²SCAN+rVV10": "Back bonds broken in the cell: 10. Added atoms that lie beneath a neighbour: 0. Atoms other than H, N, O, S and halogens that lie over 1.2 Å from the starting places that they best match: 2 Si (up to 3.9 Å) and 2 Ti (up to 3.9 Å). New bonds among the surface's own atoms: 10 Si–Ti and 4 Si–Si. These changes count from the rearranged start. Of the back bonds of the surface as it was first made it breaks fewer (none), so some may only undo that rearrangement.", "reaction_energies_eV (negative is downhill)": [{"reaction": "1/2 H₂(g) → H(surface)", "mean_from_the_starting_surface": {"r²SCAN+rVV10": -0.19, "RPBE": -0.03, "rev-vdW-DF2": -0.18}, "methods_on_its_sign": "too near zero to tell", "mean_from_8_to_12_in_the_cell": {"r²SCAN+rVV10": -0.15, "RPBE": -0.04, "rev-vdW-DF2": -0.18}}, {"reaction": "H(g) → H(surface)", "mean_from_the_starting_surface": {"r²SCAN+rVV10": -2.52, "RPBE": -2.32, "rev-vdW-DF2": -2.61}, "methods_on_its_sign": "they agree"}], "taking_off_an_atom": {"about": "The energy to take one atom of the surface into the gas, alone or with ligands from within 5 Å. PET-MAD-S ranked up to 12 unlike atoms that have enough within that reach, mostly with only their own and the nearest others, and DFT relaxed what the easiest of those left behind. That had no further search, so each value is an upper bound on its reaction's energy in this cell. A lone atom was taken from a modified site. Bonds and moves are net changes, since a like atom can drop into the hole. Only these products were tried.", "from_this_surface": [{"leaves_as": "Ti(g)", "its_unpaired_electrons_in_r²SCAN+rVV10": 4, "energy_eV": {"r²SCAN+rVV10": 7.21, "RPBE": 7.12, "rev-vdW-DF2": 7.69}, "methods_on_the_sign": "they agree", "bonds_cut": {"Si–Ti": 6, "Ti–H": 2}, "net_bonds_gained_by_the_rest": {"Si–Si": 3, "Si–Ti": -5}, "atoms_tried": 2, "largest_move_of_the_rest_Å": 1.09}, {"leaves_as": "SiH₄(g)", "its_unpaired_electrons_in_r²SCAN+rVV10": 0, "energy_eV": {"r²SCAN+rVV10": 1.88, "RPBE": 0.88, "rev-vdW-DF2": 1.76}, "methods_on_the_sign": "they agree", "bonds_cut": {"Si–Ti": 4, "Si–Si": 1, "Ti–H": 4, "Si–H": 2}, "its_ligands": "It had 2 of its 4 ligands, and took 2 from other atoms.", "atoms_tried": 6, "largest_move_of_the_rest_Å": 0.2}], "from_the_starting_surface": [{"leaves_as": "Ti(g)", "its_unpaired_electrons_in_r²SCAN+rVV10": 4, "energy_eV": {"r²SCAN+rVV10": 6.74, "RPBE": 6.46, "rev-vdW-DF2": 7.1}, "methods_on_the_sign": "they agree", "bonds_cut": {"Ti–Ti": 1, "Si–Ti": 6}, "atoms_tried": 8, "largest_move_of_the_rest_Å": 0.59}]}, "the_modified_layer": {"about": "All in r²SCAN+rVV10, as means over each group. For the surface's own atoms, two numbers are the values before and after the modification. Bonds are judged by distance. A back bond joins two of the starting surface's atoms, other than H and terminal groups, and counts as broken once it's 25% longer or another atom has gone into it. ICOHP (more negative for a stronger covalent bond, and not a bond energy) and the bond order ICOBI come from our DFT code's own, still provisional projection, and compare only between bonds of the same elements. Bader's charges are left out where their basins are in doubt. Löwdin's depend on the projection, and show only trends.", "added_atoms": [{"atoms": "12 H, bonded to 1 Si and 1 Ti", "height_over_those_Å": 1.13, "Bader_charge_e": -0.68, "Löwdin_charge_e": -0.14, "H–Ti": {"length_Å": 1.928, "range_Å": [1.88, 1.97], "ICOHP_eV": -1.46, "ICOBI": 0.25}, "H–Si": {"length_Å": 1.643, "ICOHP_eV": -4.14, "ICOBI": 0.54}}], "lowest_and_highest_added_atom_over_the_starting_top_Å": [-0.51, -0.31], "mean_distance_to_the_nearest_like_added_atom_Å": {"H": 2.26}, "the_surface's_atoms": [{"atoms": "4 Si, bonded to 1 H of the added atoms", "rise_Å": 0.13, "Bader_charge_e": [-0.64, -0.03], "change_of_Löwdin_charge_e": 0.13, "back_bonds_an_atom": {"before": 6.0, "kept": 5.5, "broken": 0.5, "new": {"Ti": 0.5, "Si": 0.2}}, "kept_back_bonds": {"to": "Si, Ti", "length_Å": [2.603, 2.651], "ICOHP_eV": [-2.45, -2.04], "ICOBI": [0.414, 0.346]}}, {"atoms": "4 Si, bonded to 2 H of the added atoms", "rise_Å": -0.25, "Bader_charge_e": [-0.59, 0.56], "change_of_Löwdin_charge_e": 0.31, "back_bonds_an_atom": {"before": 5.8, "kept": 4.8, "broken": 1.0, "new": {"Ti": 1.2, "Si": 0.2}}, "kept_back_bonds": {"to": "Si, Ti", "length_Å": [2.585, 2.751], "ICOHP_eV": [-2.66, -1.65], "ICOBI": [0.46, 0.282]}}, {"atoms": "4 Ti, bonded to 1 H of the added atoms", "rise_Å": -0.04, "Bader_charge_e": [1.27, 1.29], "change_of_Löwdin_charge_e": -0.01, "back_bonds_an_atom": {"before": 6.2, "kept": 6.2, "new": {"Si": 1.8}}, "kept_back_bonds": {"to": "Si", "length_Å": [2.618, 2.698], "ICOHP_eV": [-1.95, -1.63], "ICOBI": [0.417, 0.347]}}, {"atoms": "4 Ti, bonded to 2 H of the added atoms", "rise_Å": 0.06, "Bader_charge_e": [1.22, 1.32], "change_of_Löwdin_charge_e": -0.01, "back_bonds_an_atom": {"before": 7.2, "kept": 5.5, "broken": 1.8, "new": {"Si": 2.5}}, "kept_back_bonds": {"to": "Si, Ti", "length_Å": [2.652, 2.771], "ICOHP_eV": [-1.83, -1.37], "ICOBI": [0.396, 0.291]}}], "broken_back_bonds_in_the_cell": 10}, "levels_eV": {"work_function_before_and_after": {"r²SCAN+rVV10": [4.5, 4.14], "RPBE": [4.3, 3.98], "rev-vdW-DF2": [4.58, 4.32]}, "its_change": {"r²SCAN+rVV10": -0.37, "RPBE": -0.32, "rev-vdW-DF2": -0.26}}, "other_structures": {"others_that_r²SCAN+rVV10_relaxed_to_within_0.01_to_0.2_eV_a_cell": 5, "some_with_other_sites_or_bonds (which needn't be the next lowest)": [{"r²SCAN+rVV10_energy_above_this_one_eV_a_cell": 0.32, "added_atoms": "4 H bonded to 1 Si and 1 Ti; 3 H bonded to 1 Si; 3 H bonded to 2 Ti; 2 H bonded to 3 Ti. Broken bonds of the surface's own: 31. New ones: 34."}, {"r²SCAN+rVV10_energy_above_this_one_eV_a_cell": 0.34, "added_atoms": "8 H bonded to 1 Si and 1 Ti; 2 H bonded to 1 Si; 2 H bonded to 2 Ti. Broken bonds of the surface's own: 0. New ones: 1."}]}, "structure": {"about": "Relaxed in r²SCAN+rVV10, in Cartesian Å, and without its 48 deepest atoms.", "cell": [[12.547, 0.0, 0.0], [-1.763, 12.492, 0.0], [0.0, 0.0, 26.0]], "added": ["H 3.60 4.02 9.66", "H 3.61 11.59 9.66", "H 8.99 10.27 9.66", "H 10.77 5.35 9.66", "H -1.14 11.24 9.62", "H 8.35 4.38 9.62", "H 6.02 4.99 9.62", "H 1.19 10.62 9.62", "H 1.45 3.69 9.47", "H 5.76 11.92 9.47", "H 6.84 9.94 9.47", "H 0.36 5.68 9.47"], "others": ["Si 4.71 11.14 8.51", "Si 2.49 4.47 8.51", "Si 7.89 10.72 8.51", "Si -0.68 4.90 8.51", "Si 10.35 2.69 8.44", "Si 3.19 8.94 8.44", "Si 4.02 6.67 8.44", "Si 11.17 0.43 8.44", "Ti 9.35 5.51 8.43", "Ti 2.20 11.76 8.43", "Ti 10.40 10.10 8.43", "Ti 5.01 3.85 8.43", "Si -0.64 12.27 8.42", "Si 6.51 6.02 8.42", "Si 7.85 3.35 8.42", "Si 0.70 9.59 8.42", "Ti 0.48 2.35 8.40", "Ti 5.87 8.60 8.40", "Ti 8.49 0.77 8.40", "Ti 1.34 7.02 8.40", "Si 5.76 1.41 8.32", "Si 11.15 7.66 8.32", "Si 3.21 1.71 8.32", "Si 8.61 7.96 8.32", "Ti 7.18 4.68 6.34", "Ti 0.03 10.93 6.34", "Si 9.93 4.11 6.33", "Si 2.77 10.35 6.33", "Si 4.43 5.26 6.33", "Si 9.82 11.51 6.32", "Ti 4.50 12.47 6.31", "Ti 11.65 6.22 6.31", "Ti 2.71 3.15 6.31", "Ti 8.10 9.39 6.31", "Si 1.82 5.71 6.29", "Si 7.21 11.96 6.29", "Si 0.00 3.66 6.29", "Si 5.39 9.90 6.29", "Si 8.04 2.07 6.25", "Si 0.89 8.31 6.25", "Si 0.93 1.06 6.25", "Si 6.32 7.30 6.25", "Si 3.55 0.52 6.24", "Si 5.42 2.60 6.24", "Si 10.81 8.85 6.24", "Si 8.94 6.77 6.24", "Ti 10.76 1.56 6.22", "Ti 3.60 7.81 6.22"]}, "run_times": ["r²SCAN+rVV10 relaxation of the starting surface in our DFT code, with other functionals' single points, 2 runs (96 atoms): 1,681 to 2,673 s each on 16 vCPUs (AMD EPYC, Intel Xeon).", "r²SCAN+rVV10 relaxations of a gas in our DFT code, with other functionals' single points, 4 runs (1 to 5 atoms): 29 to 350 s each on 8 vCPUs (AMD EPYC).", "r²SCAN+rVV10 relaxations with the treatment undone, in our DFT code (96 atoms): 451 s on 32 vCPUs (AMD EPYC).", "r²SCAN+rVV10 relaxations of the surfaces that products leave behind, in our DFT code, with other functionals' single points, 2 runs (95 to 107 atoms): 4,772 to 5,586 s each on 32 vCPUs (Intel Xeon).", "basin hopping on the learned potentials PET-MAD-XS and PET-MAD-S (1.6), 3 runs (108 atoms): 1,627 to 2,685 s each on 16 vCPUs (AMD EPYC, Intel Xeon).", "random changes to structures, with no calculation, 2 runs: 6 to 7 s each on 4 vCPUs (AMD EPYC).", "relaxations with a learned potential, and not DFT, 3 runs (108 atoms): 2 to 22 s each on one shared H100.", "r²SCAN+rVV10 relaxations of a coverage's candidates in our DFT code, with other functionals' single points, 2 runs (108 atoms): 1,218 to 8,075 s each on 32 vCPUs (AMD EPYC, Intel Xeon)."]}